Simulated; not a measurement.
{"material": "amorphous Hf₅₂Ti₄₈ oxide", "nominal_atomic_percent": {"Hf": 17.33, "O": 66.67, "Ti": 16.0}, "how_its_cells_were_made": "The learned potential PET-MAD-S 1.6 cooled 6 melts of about 100 atoms (starting temperature 3800 to 4100 K) at 85 to 91 K/ps, with its pressure corrected to DFT's, to 45% of their starting temperature, and then to 300 K in a few ps. VASP, in r²SCAN+rVV10 without spin, then relaxed each glass's atoms and volume at 0 K. Springs kept the hot anions from pairing. So fast a quench leaves more disorder than a real glass has, and the composition may really crystallise or unmix.", "cell": "Number 5 of 6. One cell's values scatter about the glass's.", "atoms_in_the_cell": {"Hf": 17, "O": 66, "Ti": 16}, "structure": {"method": "A learned potential's quench, last relaxed in r²SCAN+rVV10 by our DFT code.", "cubic_cell_side_angstrom": 10.725, "positions_angstrom": {"Hf": [[9.16, 4.76, 2.63], [8.81, 7.76, 4.03], [9.86, 3.23, 5.36], [7.06, 0.85, 4.12], [8.48, 7.75, 7.22], [5.57, 8.53, 8.83], [1.16, 3.03, 8.58], [4.19, 2.47, 9.51], [4.89, 10.3, 0.94], [0.83, 5.77, 10.64], [2.71, 4.05, 5.86], [1.59, 0.73, 10.49], [0.69, 8.62, 8.25], [6.75, 4.19, 10.68], [1.59, 3.04, 2.34], [9.52, 0.14, 6.56], [8.19, 10.21, 9.69]], "O": [[7.21, 6.13, 0.01], [8.88, 6.17, 8.51], [10.42, 1.28, 5.11], [6.28, 10.29, 10.16], [5.86, 5.71, 4.5], [8.49, 3.46, 1.21], [0.69, 10.12, 1.14], [4.21, 8.02, 5.08], [3.03, 5.89, 6.83], [2.84, 6.33, 10.22], [7.99, 3.06, 9.5], [1.87, 9.76, 9.38], [3.2, 3.73, 8.04], [8.44, 6.64, 5.6], [1.59, 7.39, 1.6], [4.6, 3.64, 5.61], [3.65, 0.77, 0.12], [10.61, 7.28, 6.94], [1.38, 2.6, 6.58], [6.26, 2.66, 3.87], [7.92, 6.4, 2.71], [2.52, 5.57, 4.39], [3.3, 9.3, 1.88], [3.62, 2.88, 2.2], [0.78, 10.48, 6.88], [5.88, 10.49, 5.2], [2.27, 2.9, 10.4], [2.39, 8.48, 7.08], [3.17, 0.49, 5.96], [9.78, 3.55, 7.44], [4.65, 8.44, 10.66], [10.62, 3.93, 10.22], [8.79, 8.82, 0.55], [8.08, 1.68, 5.78], [6.07, 4.49, 1.95], [2.62, 1.31, 8.57], [0.36, 4.88, 5.79], [1.44, 4.93, 1.77], [5.69, 0.68, 2.43], [8.96, 0.68, 0.34], [9.54, 9.39, 8.2], [4.94, 4.43, 9.7], [0.38, 1.91, 1.22], [0.06, 1.49, 9.35], [8.8, 9.28, 5.6], [10.26, 8.92, 3.01], [8.25, 0.74, 8.09], [6.51, 8.3, 6.89], [1.68, 0.07, 3.64], [1.09, 5.19, 8.54], [8.31, 4.11, 4.36], [4.45, 6.75, 2.13], [8.44, 0.08, 2.95], [10.3, 6.29, 3.53], [5.67, 2.44, 0.37], [10.6, 3.55, 3.4], [9.72, 5.97, 0.83], [7.05, 4.01, 6.85], [0.08, 7.44, 9.78], [6.77, 8.25, 3.73], [5.73, 2.03, 8.24], [4.51, 9.94, 8.01], [7.57, 8.26, 9.14], [2.16, 2.66, 4.29], [4.91, 6.74, 8.42], [1.69, 7.96, 4.14]], "Ti": [[6.31, 4.06, 5.22], [10.39, 5.42, 7.39], [3.4, 7.55, 0.97], [6.08, 6.18, 2.84], [2.87, 10.45, 7.57], [9.61, 2.52, 0.01], [5.85, 8.72, 5.24], [7.38, 2.46, 7.81], [3.67, 5.53, 8.7], [1.49, 9.31, 2.7], [8.74, 6.99, 10.33], [1.35, 6.31, 3.21], [5.31, 2.63, 2.19], [9.55, 10.08, 1.69], [1.64, 1.11, 5.23], [2.71, 7.33, 5.67]]}}, "density": {"method": "The volume that VASP's r²SCAN+rVV10 gave after the learned potential's quench.", "known_error": "It was 4% from the measured density (root mean square) in 45 oxide glasses and dense films.", "g_per_cm3": 6.54}, "thermal_conductivity": {"method": "Calculated by the harmonic theory of Allen and Feldman, in r²SCAN+rVV10 without spin, by our plane-wave PAW DFT code. That relaxed the cell's atoms again at its volume, to 0.003 eV/Å, and found its force constants by perturbation theory, at 500 eV and Γ. They were interpolated to 4×4×4 wavevectors, with the long-ranged forces of the Born charges. A mode's diffusivity sums its couplings to the others by the heat flux, and we gave that sum's delta function a Gaussian's standard deviation of 1.2 meV, which is four spacings of the lower half of the modes. The modes have Bose–Einstein statistics, and the structure is frozen at every temperature. Anharmonicity, the long free paths of sound waves, any electrons' heat and a film's interfaces are left out.", "known_error": "It usually reads low, and it failed its check on films. For about 55 bulk oxide glasses at room temperature, it gave a median 0.8 of the measured value, and 0.65 to 1.1 for eight in ten. About a quarter of those were measured as diffusivities, which we multiplied by our own heat capacities. For 19 oxide and nitride films the median was 0.8 too, but that range was 0.5 to 1.6, and it predicted the changes between one laboratory's films no better than assuming none. In–Zn and In–Ga–Zn oxides read 0.45 to 0.75, and no oxide of Hf or Zr could be checked. Other temperatures are nearly unchecked, and the cold values can be much lower still, as Si₃N₄'s was at 100 K.", "at_300_k_w_per_m_k": 0.817, "along_x_y_and_z_at_300_k_w_per_m_k": [0.822, 0.821, 0.809], "by_temperature_w_per_m_k": {"100 K": 0.378, "150 K": 0.534, "200 K": 0.656, "250 K": 0.748, "300 K": 0.817, "400 K": 0.907, "500 K": 0.96, "600 K": 0.992}}, "dielectric_response": {"method": "Perturbation theory in r²SCAN+rVV10 by our DFT code, on a shifted 2×2×2 mesh, with the ions' part from the harmonic modes at Γ. One soft mode can dominate that part in a cell.", "known_error": "These weren't themselves checked against measurements. In 356 oxide cells both constants were a median 2% above those of a method in VASP, whose static constant erred by about 25% against measured oxides. That one was 1.6 to 1.8 times too high for five of nine films with much La or Zr, and only 0.4 to 0.6 of the four highest measured constants, those of Nb₂O₅, SrTa₂O₆, LaLuO₃ and a bismuth borate.", "electronic_dielectric_constant": 4.64, "static_dielectric_constant": 21.0, "mean_born_charges_e": {"Hf": 5.12, "O": -2.54, "Ti": 5.03}}, "run_times": ["r²SCAN+rVV10 relaxation, perturbation theory with a field and Allen–Feldman sums in our DFT code (99 atoms): 635 s on 16 vCPUs (AMD EPYC)."]}